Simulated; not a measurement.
{"formula": "ErIr3B2", "space_group": "P6/mmm", "property": "optical response and colour of a metal", "method": {"name": "r²SCAN", "program": "our DFT code", "known_error": "In our tests on 21 metals, its reflectance near 633 nm missed the measured one by 4 percentage points in the median, but by 19 to 28 in copper, TiN and AuAl₂, and in an earlier test by 38 in VN."}, "notes": ["The spectrum is that of independent particles, without local fields or spin–orbit coupling. The free electrons' damping isn't calculated, but taken as 0.1 eV. The transitions between bands are smeared by 0.1 eV, and their lifetimes, which would smooth peaks and dips, are left out.", "A reflectance is a flat surface's at normal incidence, and the colour is that of its mirror reflection in daylight. They and ε are means over polarisations. The film is free-standing and has that mean ε, and the sunlight is AM1.5G. The sphere is far smaller than the wavelength, and a value for a range is a mean over photon energy. The dip is the lowest clear local minimum from 390 to 750 nm, and its place is only rough.", "The 4f electrons of Er are held in the core, so every transition from or to them is missing.", "The lowest plasmon is taken as the first energy at which ε₁ rises through zero with an ε₂ under 2, or under 5 if that zero is sharp. The strongest peak of energy loss can lie far higher. Over 8 eV ε₁ often grazes zero, so the plasmon can be many eV wide, and another zero could have counted. Its energy hasn't been tested against measurement.", "The remaining notes are on the crystal's structure and ground state.", "Er is calculated as trivalent, with its 4f electrons held in the core, so their moment and levels are left out. Its PAW file is pslibrary's, regenerated with an added f projector that was set by agreement with VASP.", "The ground state's values with spin–orbit coupling are our DFT code's without it, plus the changes that VASP finds in r²SCAN, since our DFT code can't add it with our PAW files that hold 4f electrons in the core."], "structure": {"cell": {"a": 5.426, "c": 3.115}, "sites": [["Er", "1a", 0, 0, 0], ["Ir", "3g", 0.5, 0, 0.5], ["B", "2c", "1/3", "2/3", 0]], "relaxed_in": "r²SCAN", "starting_structure": "a calculated one from the Materials Project"}, "values": {"unscreened_plasma_energy_of_free_electrons_eV": 4.4, "least_unscreened_plasma_energy_over_polarisations_eV": 3.33, "polarisation_of_plasmon_and_onset": "along c", "lowest_plasmon_eV": 22.11, "interband_onset_eV": null, "reflectance_percent": {"450 nm": 46, "550 nm": 57, "633 nm": 54, "650 nm": 52}, "permittivity_at_633_nm": {"ε1": 8.7, "ε2": 16}, "dip_in_reflectance": {"wavelength_nm": 690, "reflectance_percent": 51}, "interband_ε2": {"0.5 eV": 60, "0.75 eV": 39, "1 eV": 24, "1.25 eV": 20, "1.5 eV": 19, "2 eV": 17, "3 eV": 18, "5 eV": 9.7}, "colour_CIELAB": {"L*": 80, "a*": -3, "b*": 9, "C*": 10}, "sunlight_absorbed_by_an_opaque_piece_percent": 44, "daylight_through_a_10_nm_film_percent": 23, "width_of_hyperbolic_range_eV": 0.0, "absorption_of_a_small_sphere_in_water_um2_per_um3": {"400 to 700 nm": 15, "700 to 1350 nm": 4.8}, "mean_interband_ε2_from_800_to_2500_nm": 31}, "ground_state": {"method": "r²SCAN", "program": "our DFT code", "energy_above_hull_meV_per_atom": 5, "magnetic_order_without_4f_moments": "none"}, "notes_on_the_results": {"notes": ["The free electrons' plasma energy is 4.40 eV (3.3 across c and 6.0 along c). The plasmon is given for light polarised along c, where the crystal conducts best. That polarisation's ε₁ first rises through zero at 2.88 eV, but with an ε₂ of 6.3 that is too damped to count as a plasmon. The lowest zero that is sharp, or has little loss, is the plasmon at 22.11 eV.", "Up to 8 eV, the mean ε₂ of the transitions between bands has a local peak of 23 at 2.2 eV. For light polarised along c, the ε₂ of the transitions between bands is already over 1 at 0.3 eV, the lowest energy that is looked at, so no onset is given. A clear window, in which it stays under 1 just above the plasmon, is looked for only where the plasmon lies under 5 eV.", "At 633 nm, by axis, ε is 19 + 16i across c and −12 + 17i along c. Depending on the polarisation, it reflects 47% across c and 67% along c, a contrast of 20 points.", "Between 0.5 and 5 eV, a small sphere of it in water absorbs with its most prominent peak at 2.76 eV, where its cross-section for each volume is 22 μm² per μm³ and ε is −1.7 + 6.6i for the polarisation that absorbs most. By 5 eV that cross-section has risen further, to 40. The sphere's plasmon needs ε₁ near −3.5 and a small ε₂.", "From 0.51 eV to 2.87 eV, ε₁ is negative for one polarisation and positive for another, and that is the widest of several such stretches. But to count as hyperbolic it has to be larger in size than ε₂ in both, and no such range is 0.05 eV wide. Within that stretch it comes nearest at 2.07 eV, where ε is 19 + 24i across c and −11 + 14i along c."]}, "run_times": {"this_property": ["Our DFT code, r²SCAN single point with independent-particle optics (6 atoms, 896 k-points, 46 empty bands): 17 min on 4 vCPUs (AMD EPYC)."]}}